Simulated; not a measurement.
{"formula": "Rh4Cu15Au", "space_group": "P4/mmm", "property": "optical response and colour of a metal", "method": {"name": "r²SCAN", "program": "dft", "known_error": "In our tests on 21 metals, its reflectance near 633 nm missed the measured one by 4 percentage points in the median, but by 19 to 28 in copper, TiN and AuAl₂, and in an earlier test by 38 in VN."}, "notes": ["The spectrum is that of independent particles, without local fields or spin–orbit coupling. The free electrons' damping isn't calculated, but taken as 0.1 eV. The transitions between bands are smeared by 0.1 eV, and their lifetimes, which would smooth peaks and dips, are left out.", "A reflectance is a flat surface's at normal incidence, and the colour is that of its mirror reflection in daylight. They and ε are means over polarisations. The film is free-standing and has that mean ε, and the sunlight is AM1.5G. The sphere is far smaller than the wavelength, and a value for a range is a mean over photon energy.", "r²SCAN puts the filled d bands of Cu too high, so any transitions from them begin too low, in a true metal by some tenths of an eV.", "The lowest plasmon is taken as the first energy at which ε₁ rises through zero with an ε₂ under 2, or under 5 if that zero is sharp."], "structure": {"cell": {"a": 3.667, "c": 18.305}, "sites": [["Rh", "2g", 0, 0, 0.2038], ["Rh", "2g", 0, 0, 0.4017], ["Cu", "1c", 0.5, 0.5, 0], ["Cu", "2e", 0, 0.5, 0.5], ["Cu", "2h", 0.5, 0.5, 0.203], ["Cu", "2h", 0.5, 0.5, 0.4011], ["Cu", "4i", 0, 0.5, 0.1045], ["Cu", "4i", 0, 0.5, 0.3025], ["Au", "1a", 0, 0, 0]], "relaxed_in": "r²SCAN", "starting_structure": "a calculated one from the Alexandria database"}, "values": {"unscreened_plasma_energy_of_free_electrons_eV": 4.55, "least_unscreened_plasma_energy_over_polarisations_eV": 4.25, "polarisation_of_plasmon_and_onset": "none, as they are those of the mean ε", "lowest_plasmon_eV": null, "interband_onset_eV": null, "reflectance_percent": {"450 nm": 59, "550 nm": 63, "633 nm": 64, "650 nm": 65}, "permittivity_at_633_nm": {"ε1": -9.4, "ε2": 20}, "interband_ε2": {"0.5 eV": 88, "0.75 eV": 46, "1 eV": 36, "1.25 eV": 27, "1.5 eV": 24, "2 eV": 19, "3 eV": 11, "5 eV": 5.6}, "plasmonic_quality_−ε1/ε2_at_633_nm": 0.47, "colour_CIELAB": {"L*": 83, "a*": 1, "b*": 3, "C*": 4}, "sunlight_absorbed_by_an_opaque_piece_percent": 32, "daylight_through_a_10_nm_film_percent": 24, "width_of_hyperbolic_range_eV": 0.0, "absorption_of_a_small_sphere_in_water_um2_per_um3": {"400 to 700 nm": 17, "700 to 1350 nm": 4.4}, "mean_interband_ε2_from_800_to_2500_nm": 39}, "ground_state": {"method": "r²SCAN", "program": "dft", "energy_above_hull_meV_per_atom": 29, "magnetic_order": "none"}, "notes_on_the_results": {"notes": ["The free electrons' plasma energy is 4.55 eV (4.7 across c and 4.2 along c). The mean ε₁ first rises through zero at 8.18 eV, but with an ε₂ of 2.9 that is too damped to count as a plasmon. With such a loss a zero counts only if its width is under a fifth of its energy, and this one's width is 6.88 eV. The mean ε has no plasmon up to 24 eV.", "The mean ε₂ of the transitions between bands is already over 1 at 0.3 eV, the lowest energy that is looked at, so no onset is given.", "The absorption of a small sphere of it in water has no strong, clear peak between 0.5 and 5 eV, but rises to 78 μm² per μm³ by 5 eV. The sphere's plasmon needs ε₁ near −3.5 and a small ε₂."]}, "run_times": {"this_property": ["r²SCAN single point with independent-particle optics (20 atoms, 288 k-points, 288 bands, k·p interpolation between the k-points): 7.1 min on 4 vCPUs (Intel Xeon)."]}}